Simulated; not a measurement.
{"formula": "Co2TiSi", "space_group": "Fm-3m", "property": "relaxed structure and ground state", "method": {"name": "PBE", "program": "VASP 6.6.1", "in_general": "The crystal is relaxed with density functional theory in VASP, a plane-wave PAW code, using PBE, a GGA functional, with spin. DFT starts from a learned potential's guess (PET-MAD or PET-OMat) where that lies near the starting structure, and from the starting structure too where the guess goes far. A few collinear magnetic orders are tried wherever a moment survives, and the relaxation keeps the starting symmetry unless such an order lowers it. All this is at 0 K, for perfectly ordered crystals, without zero-point energy, spin–orbit coupling, a Hubbard U or long-range dispersion forces. VASP gives the energies, forces and stresses, and our own optimiser moves the atoms and the cell, with the stress corrected for the finite cutoff."}, "structure": {"cell": {"a": 5.75}, "sites": [["Co", "8c", 0.25, 0.25, 0.25], ["Ti", "4a", 0, 0, 0], ["Si", "4b", 0.5, 0.5, 0.5]], "relaxed_in": "PBE", "starting_structure": "a calculated one from the Materials Project", "before_relaxation": {"space_group": "Fm-3m", "cell": {"a": 5.716}, "sites": [["Co", "8c", 0.25, 0.25, 0.25], ["Ti", "4a", 0, 0, 0], ["Si", "4b", 0.5, 0.5, 0.5]]}}, "values": {"volume_Å3_per_atom": 11.88, "density_g_per_cm3": 6.77, "formation_energy_eV_per_atom": -0.67, "band_gap_eV": 0.0, "magnetic_order": "ferromagnetic", "net_spin_moment_μB_per_formula_unit": 2.0, "largest_atomic_spin_moment_μB": 1.02}, "notes_on_the_results": {"notes": ["Relaxed Co₂TiSi: space group Fm-3m, 4 atoms in the primitive cell, 11.88 Å³ per atom, 6.77 g/cm³", "Neighbours: Co has 4 Ti at 2.49 Å, 4 Si at 2.49 Å and 6 Co at 2.88 Å. Ti has 8 Co at 2.49 Å and 6 Si at 2.88 Å. Si has 8 Co at 2.49 Å and 6 Ti at 2.88 Å.", "Formation energy: −0.670 eV per atom, from ferromagnetic hcp Co (space group P6_3/mmc), hcp Ti (space group P6_3/mmc) and Si (space group Fd-3m).", "Magnetism: ferromagnetic, with a net moment of 2.00 μB per formula unit (μ₀M = 0.490 T). The moments within atomic spheres, whose radii are about 0.4 of each atom's shortest bond and so grow with it, are Co 1.02 μB.", "This is the lowest state found from eight collinear starts. On the structure relaxed from parallel spins, rougher runs with fewer k-points give the states these energies in meV per Co, by the share of Co–Co pairs that are opposed: parallel, 0; 1/6 at 2.88 Å, +43; half at 2.88 Å (0.7 μB on Co), +65; 1/3 at 2.88 Å (0.8 μB on Co), +79. With each relaxed and with the full k-points, the best other state of short period lies 61 meV per Co higher. An order that turns over less often, as with two layers up and two down, or unevenly, as with one spin in four, lies closer to parallel spins, at +38 meV per Co with the full k-points, but isn't counted as the best other state. The list leaves out further states, from +85 up.", "Band gap (PBE): none, so it is a metal. Its electrons could fill whole bands, but these overlap the next by at least 0.70 eV. The density of states at the Fermi level, averaged over about 0.1 eV, is 0.25 per eV per atom. Its spin polarisation is 99%, in favour of the majority spin. It is a half-metal: the minority spin has a gap of 0.79 eV, with the Fermi level 0.61 eV above the gap's lower edge."]}, "run_times": {"this_calculation": ["VASP, PBE single point, 9 runs: from 12 s (4 atoms, 5×5×5 k-mesh, spin-polarised, light settings) to 83 s (8 atoms, 490 k-points, spin-polarised) on 16 vCPUs, summing to 5.8 min.", "VASP, PBE single point, 2 runs (16 atoms, spin-polarised): 2.3 min (128 k-points, light settings) and 5.7 min (256 k-points) on 32 vCPUs.", "The learned potential PET-OMat, finite-difference Hessian to precondition DFT's relaxation, 7 runs: from 7 s (4 atoms) to 10 s (16 atoms) on 4 vCPUs (AMD EPYC), summing to 57 s.", "VASP, PBE relaxation, 6 runs (spin-polarised): from 35 s (4 atoms, 432 k-points, 2 steps) to 3.8 min (8 atoms, 490 k-points, 3 steps) on 16 vCPUs, summing to 14 min.", "VASP, PBE relaxation (16 atoms, 128 k-points, spin-polarised, 3 steps): 6.9 min on 32 vCPUs (Intel Xeon).", "VASP, PBE single point with band energies (4 atoms, 13×13×13 k-mesh, bands at 107 k-points, spin-polarised): 63 s on 16 vCPUs (AMD EPYC).", "Together these used 14 vCPU-hours."]}}